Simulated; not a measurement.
{"formula": "TaIBr3", "space_group": "Immm", "property": "Bader charges", "method": {"name": "r²SCAN+rVV10, with Bader's analysis of the density", "program": "our DFT code", "known_error": "In our tests on over 100 crystals, our DFT code's and VASP's mean charges of an element differed by 0.01 e in the median, and by about 0.3 e at most, in perchlorates, where our DFT code's match a calculation with all the electrons."}, "notes": ["A Bader charge is not an oxidation state: in a salt it's usually smaller, and in an alloy it also counts how the atoms share the space.", "Our own script averages the atoms' charges, and gives any maximum of the density on a bond between two like atoms of a non-metal or metalloid to those atoms.", "The values leave out spin–orbit coupling.", "The remaining notes are on the crystal's structure and ground state.", "The gap of a halide in r²SCAN+rVV10 is typically 25 to 35% too narrow, by our tests."], "values": {"mean_charges_e": {"Ta": 1.88, "I": -0.41, "Br": -0.49}, "mean_basin_volumes_Å3": {"Ta": 13.8, "I": 40.1, "Br": 33.6}}, "structure": {"cell": {"a": 7.353, "b": 8.528, "c": 9.863}, "sites": [["Ta", "4e", 0.293, 0, 0], ["I", "4i", 0, 0, 0.1967], ["Br", "4j", 0.5, 0, 0.2099], ["Br", "8n", 0.2586, 0.2872, 0]], "relaxed_in": "r²SCAN+rVV10", "starting_structure": "a calculated one, made by putting other elements into a structure from the Materials Project or the Crystallography Open Database and relaxing it with the learned potential PET-OMat"}, "ground_state": {"method": "r²SCAN+rVV10", "program": "our DFT code", "energy_above_hull_meV_per_atom": 7, "magnetic_order": "none"}, "run_times": {"this_property": ["Our DFT code, r²SCAN+rVV10 single point with Bader charges (10 atoms, 5×5×5 k-mesh): 47 s on 4 vCPUs (Intel Xeon)."]}}